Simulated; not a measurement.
{"title": "Cl* + H* → HCl(g), with both atoms from the first of two neighbouring top atoms that aren't dimerised (GeH–Cl and GeH–H) on otherwise H-covered Si(001)-2×1, with its top two layers of Ge", "sort": "recombinative desorption", "process": "epitaxy on Si from the vapour, or its doping, pretreatment or contamination", "equation": "Cl* + H* → HCl(g)", "surface": "H-covered Si(001)-2×1, with its top two layers of Ge: rows of dimers, of which one in eight is opened into two units like those of the dihydride. Each dangling bond bears H, except at the reacting site. The site is two neighbouring top atoms that aren't dimerised (Ge and Ge), of which the first bears Cl and the second H. Each also has an outer H. In this step both atoms leave the first. A later move of H from the second, which would give a monohydride dimer, wasn't sought. In the equation, * marks a group on the surface.", "series": [{"series": "recombinative desorption, as the site changes (reaction: Cl* + H* → HCl(g); crystal: Si; face: (001)-2×1; cover of the other sites: H; top layers: with its top two layers of Ge)", "what_changes": "the site", "here": "with both atoms from the first of two neighbouring top atoms that aren't dimerised (GeH–Cl and GeH–H)"}, {"series": "recombinative desorption, as the top layers change (reaction: Cl* + H* → HCl(g); crystal: Si; face: (001)-2×1; cover of the other sites: H; site: two neighbouring top atoms that aren't dimerised, of which only the first reacts)", "what_changes": "the top layers", "here": "with its top two layers of Ge, with both atoms from the first of two neighbouring top atoms that aren't dimerised (GeH–Cl and GeH–H)"}, {"series": "recombinative desorption, as the reaction changes (crystal: Si; face: (001)-2×1; cover of the other sites: H; site: two neighbouring top atoms that aren't dimerised, of which only the first reacts; top layers: with its top two layers of Ge)", "what_changes": "the reaction", "here": "Cl* + H* → HCl(g), with both atoms from the first of two neighbouring top atoms that aren't dimerised (GeH–Cl and GeH–H)"}], "method": {"slab": "The slab has 7 atomic layers, and was built at the bulk's r²SCAN+rVV10 lattice constants. Its lowest two layers are held, as is the underside's ending of H. The top's reconstruction and cover were chosen, and weren't tested against others. For this record DFT relaxed all but the 64 held atoms of the slab's 162 (Ge₃₂Si₈₀H₄₉Cl), in a periodic cell of 15.37 by 15.37 Å at 90° (2.36 nm²) that is 25 Å high.", "dft": "Plane-wave PAW DFT in our DFT code, with a cutoff of 510 eV (around which the plane waves fade out), the single k-point (0.25, 0.25), Gaussian smearing of 0.02 eV and a dipole correction. Each gas is one molecule in a box, at the same cutoff. Structures were converged on r²SCAN+rVV10's own forces, to 0.03 eV/Å unless a doubt says otherwise, by our optimiser, in which a learned potential only chooses the next point. Each energy is then a single point with a search for lower electronic states, magnetic ones included. The values in HSE06-D3(BJ), rev-vdW-DF2, RPBE and ωB97M-V are such single points on r²SCAN+rVV10's structures, and not those methods' own minima or saddles. RPBE has no dispersion term, so can put a state that dispersion binds, as it does a large adsorbed molecule, far too high.", "search": "Paths were searched with the potential PET-MAD (PET-MAD-S 1.6, learned from r²SCAN without spin), with D3(BJ) added. From 1 choice of reacting atoms it relaxed 95 poses with the bonds half made, tried to climb from 1 of them to saddles, and drove the bonds from 10 other starts, and found 10 paths, repeats included. One of the lowest paths was then tried in DFT. Each saddle has a negative curvature in DFT, and was followed down on both sides. A lower path, or another reaction altogether, may exist.", "clusters": "A value “on a cluster” is the slab's in ωB97M-V, plus the named method's less ωB97M-V's on H11ClGe4, which is cut from each structure around the reacting atoms, with H on its 8 cut bonds. A gas is its own cluster. Those runs are our DFT code's, all-electron and scalar-relativistic, with the functionals in x2c-TZVPPall with added diffuse functions, and with no counterpoise correction. CCSD(T) is on restricted Hartree–Fock orbitals, with a frozen core and frozen natural orbitals, in x2c-TZVPPall, and MP2 adds the step to x2c-QZVPPall with diffuse functions, without extrapolating. Whatever the cluster leaves out, such as most of a molecule's binding by dispersion, stays the hybrid's. As a test of the cut, the change from r²SCAN+rVV10 to ωB97M-V in the barrier differs by 0.06 eV between cluster and slab, or 3% of that value.", "zero_point_terms": "They are harmonic, from the vibrations of 6 atoms at and around the reacting bonds, with all the others held. Each is for r²SCAN+rVV10's own states, and needn't suit a method whose value is between others.", "warnings": "The optimiser's points go through the program's interface for dynamics, which can warn of a trajectory's energy whenever the search jumps to an unrelated structure. A real change of electronic state at a given structure shows against its single point, and is then listed as a doubt."}, "known_errors": ["This sort of step missed our check against measurements. Against 6 measured barriers to the desorption of H₂ from Si, Ge and diamond, and of HCl and HBr from Ge, with zero-point terms added and the lowest of our mechanisms for each, r²SCAN+rVV10 was off by 0.33 eV on average (15% of their mean size), and too high in 4. On the same structures the error was 0.34 eV (15%) in HSE06-D3(BJ), 0.43 eV (19%) in rev-vdW-DF2, 0.49 eV (21%) in RPBE. Of 8 differences over 0.3 eV between those cases, r²SCAN+rVV10 had the right sign in 8, and was off by 0.63 eV (39%) on average. Most of the references rest on desorption peaks with an assumed prefactor, and are uncertain by about 15%. The largest misses, on diamond, are each for one mechanism. ", "In 94 random steps of this kind, a second search with two to four times the tries found a path more than 0.1 eV lower, or one with no barrier, in 6, where barriers averaged 1.0 eV. Six slower ones hadn't ended, and neither search can find a mechanism that wasn't among its routes.", "On our structures, mostly of non-metals, VASP's single points repeated 133 of r²SCAN+rVV10's barriers to 0.008 eV on average (1% of their mean size), and 159 reaction energies to 0.012 eV (1%). A finer k-mesh moved such values by under 0.01 eV on average (under 1%), and by 0.17 eV at most.", "Energies are electronic ones, extrapolated to no smearing, with no zero-point, thermal or entropy terms and no spin–orbit coupling. They hold for this slab and coverage, and the slab's size wasn't varied for this case."], "reacting_bonds": {"site_and_mechanism": "both atoms leave one Ge atom", "bonds_to_form": ["H145–Cl162"], "bonds_to_break": ["Ge11–H145"], "bonds_free_to_break_or_stay": ["Ge11–Cl162"]}, "outcome": "One saddle was found on the path.", "values": [{"quantity": "barrier", "definition": "The energy of the saddle less that of the surface before the step.", "eV": {"r²SCAN+rVV10": 1.85, "CCSD(T) on a cluster": 2.11, "HSE06-D3(BJ)": 1.94, "rev-vdW-DF2": 1.59, "RPBE": 1.54, "ωB97M-V": 2.15}, "agreement": "The slab's 4 methods with dispersion span 0.56 eV, or 30% of r²SCAN+rVV10's value.", "zero_point_term_to_add_eV": {"r²SCAN+rVV10": -0.11}}, {"quantity": "reverse barrier", "definition": "The energy of the saddle less that of the path's end.", "eV": {"r²SCAN+rVV10": 0.65, "CCSD(T) on a cluster": 0.75, "HSE06-D3(BJ)": 0.77, "rev-vdW-DF2": 0.67, "RPBE": 0.84, "ωB97M-V": 0.79}, "agreement": "The slab's 4 methods with dispersion span 0.14 eV, or 22% of r²SCAN+rVV10's value.", "zero_point_term_to_add_eV": {"r²SCAN+rVV10": -0.04}}, {"quantity": "reaction energy", "definition": "The energy of the products apart less that of the surface before the step. It's negative where the step releases energy. The surface after was relaxed from this path's end, and may not be in its lowest form.", "eV": {"r²SCAN+rVV10": 1.41, "CCSD(T) on a cluster": 1.51, "HSE06-D3(BJ)": 1.42, "rev-vdW-DF2": 1.11, "RPBE": 0.73, "ωB97M-V": 1.51}, "agreement": "The slab's 4 methods with dispersion agree on the sign, and span 0.40 eV, or 28% of r²SCAN+rVV10's value. RPBE, without dispersion, has the same sign as r²SCAN+rVV10.", "zero_point_term_to_add_eV": {"r²SCAN+rVV10": -0.1}}, {"quantity": "reaction energy before anything leaves", "definition": "The energy of the path's end less that of the surface before the step.", "eV": {"r²SCAN+rVV10": 1.19, "CCSD(T) on a cluster": 1.36, "HSE06-D3(BJ)": 1.18, "rev-vdW-DF2": 0.92, "RPBE": 0.69, "ωB97M-V": 1.36}, "agreement": "The slab's 4 methods with dispersion agree on the sign, and span 0.44 eV, or 37% of r²SCAN+rVV10's value. RPBE, without dispersion, has the same sign as r²SCAN+rVV10.", "zero_point_term_to_add_eV": {"r²SCAN+rVV10": -0.07}}, {"quantity": "desorption energy of what leaves", "definition": "The energy of the products apart less that of the path's end. It includes the surface's relaxation afterwards, and no barrier to it was searched for.", "eV": {"r²SCAN+rVV10": 0.21, "CCSD(T) on a cluster": 0.15, "HSE06-D3(BJ)": 0.25, "rev-vdW-DF2": 0.18, "RPBE": 0.04, "ωB97M-V": 0.16}, "agreement": "The slab's 4 methods with dispersion agree on the sign, and span 0.09 eV, or 43% of r²SCAN+rVV10's value. RPBE, without dispersion, has the same sign as r²SCAN+rVV10.", "zero_point_term_to_add_eV": {"r²SCAN+rVV10": -0.03}}], "rate_constants": {"about": "log₁₀ of rates in s⁻¹ over one saddle at one site, by harmonic transition-state theory. Each takes its method's energies, and r²SCAN+rVV10's quantum vibrations of the atoms that the zero-point terms cover, with those under 50 cm⁻¹ raised to that. The spread is that of the methods with dispersion. It isn't the whole error, since tunnelling, other paths, anharmonic motion and the other atoms' entropy are left out. None is given where a barrier is too low for the theory, or from a molecule that the method binds by under 3kT. They haven't been checked against measurements, and aren't rates of growth or etching.", "tables": [{"of": "From the surface before the step over the saddle.", "rates": [{"celsius": 400, "log10_per_second": {"r²SCAN+rVV10": 0.5, "CCSD(T) on a cluster": -1.5, "HSE06-D3(BJ)": -0.2, "rev-vdW-DF2": 2.4, "RPBE": 2.8, "ωB97M-V": -1.8}, "spread_in_decades": 4.2}, {"celsius": 600, "log10_per_second": {"r²SCAN+rVV10": 3.6, "CCSD(T) on a cluster": 2.0, "HSE06-D3(BJ)": 3.0, "rev-vdW-DF2": 5.0, "RPBE": 5.4, "ωB97M-V": 1.8}, "spread_in_decades": 3.2}, {"celsius": 800, "log10_per_second": {"r²SCAN+rVV10": 5.5, "CCSD(T) on a cluster": 4.3, "HSE06-D3(BJ)": 5.1, "rev-vdW-DF2": 6.7, "RPBE": 7.0, "ωB97M-V": 4.1}, "spread_in_decades": 2.6}, {"celsius": 1000, "log10_per_second": {"r²SCAN+rVV10": 6.8, "CCSD(T) on a cluster": 5.8, "HSE06-D3(BJ)": 6.5, "rev-vdW-DF2": 7.9, "RPBE": 8.1, "ωB97M-V": 5.7}, "spread_in_decades": 2.2}]}, {"of": "Backwards from the path's end over the saddle. The molecule can desorb instead, so this doesn't rank gases by how readily they react.", "rates": [{"celsius": 400, "log10_per_second": {"r²SCAN+rVV10": 7.9, "CCSD(T) on a cluster": null, "HSE06-D3(BJ)": 7.1, "rev-vdW-DF2": null, "RPBE": null, "ωB97M-V": null}}]}]}, "states": {"about": "All of these are r²SCAN+rVV10's, unless a key names another method. An atom's number is its place in the cell, and a bonded neighbour is any atom within about 1.3 times the sum of the covalent radii, which at a saddle can be a mere contact. Energies count from the surface before the step, with any arriving gas far away. An imaginary wavenumber is from DFT's curvature along a direction that the optimiser's model gave, so its size is a lower limit. Stiff vibrations are the harmonic ones above 1300 cm⁻¹, of the atoms around the reacting bonds alone. Bader's charges are left out where their basins were doubtful, and on a slab with covalent bonds between like atoms, where their signs can mislead. Löwdin's are on another scale, and are too positive by the electrons that their orbitals miss, as their mean shows. A slab's gap and edges are those of the whole thin slab at its k-points, surface states and underside included, so they aren't the material's own. Those points omit Γ, so they can overstate even the slab's gap, and serve only to compare states. Where a molecule has no bound empty level, its LUMO is a state of its box. The dipole is the whole cell's, and is positive where its positive end is on top.", "in_order": [{"state": "the surface before the step", "is": "a minimum", "energy_eV": 0.0, "lengths_Å": {"H145–Cl162": 2.89, "Ge11–H145": 1.53, "Ge11–Cl162": 2.18}, "stiff_vibrations_per_cm": [2085, 2138], "bonded_neighbours_Å": {"Ge11": "H145 1.53, Cl162 2.18, Ge23 2.41, Ge27 2.41", "H145": "Ge11 1.53", "Cl162": "Ge11 2.18"}, "loewdin_charges_e": {"Ge11": 0.39, "H145": -0.05, "Cl162": -0.27, "mean of all atoms": 0.04}, "gap_eV": {"r²SCAN+rVV10": 1.86, "HSE06-D3(BJ)": 2.29}, "band_edges_from_the_vacuum_eV": {"r²SCAN+rVV10": {"highest_filled": -5.23, "lowest_empty": -3.36}, "HSE06-D3(BJ)": {"highest_filled": -5.43, "lowest_empty": -3.14}}, "dipole_e_Å": 0.07}, {"state": "the path's start", "is": "a minimum", "energy_eV": 0.0, "lengths_Å": {"H145–Cl162": 2.9, "Ge11–H145": 1.54, "Ge11–Cl162": 2.18}}, {"state": "the saddle", "is": "a saddle", "energy_eV": 1.85, "lengths_Å": {"H145–Cl162": 1.59, "Ge11–H145": 1.69, "Ge11–Cl162": 2.69}, "angles_deg": {"Ge11–H145–Cl162": 110, "Ge11–Cl162–H145": 36}, "imaginary_wavenumber_per_cm": 694, "stiff_vibrations_per_cm": [1396, 2121], "bonded_neighbours_Å": {"Ge11": "H145 1.69, Ge23 2.42, Ge27 2.42, Cl162 2.69", "H145": "Cl162 1.59, Ge11 1.69", "Cl162": "H145 1.59, Ge11 2.69"}, "loewdin_charges_e": {"Ge11": 0.19, "H145": 0.16, "Cl162": -0.27, "mean of all atoms": 0.04}, "gap_eV": {"r²SCAN+rVV10": 1.55, "HSE06-D3(BJ)": 1.97}, "dipole_e_Å": 0.03}, {"state": "the path's end", "is": "a minimum", "energy_eV": 1.19, "lengths_Å": {"H145–Cl162": 1.31, "Ge11–H145": 2.39, "Ge11–Cl162": 3.67}, "stiff_vibrations_per_cm": [1590, 2475], "bonded_neighbours_Å": {"Ge11": "H161 1.81, Ge27 2.46, Ge23 2.46", "H145": "Cl162 1.31", "Cl162": "H145 1.31"}, "loewdin_charges_e": {"Ge11": 0.04, "H145": 0.22, "Cl162": -0.23, "mean of all atoms": 0.04}, "gap_eV": {"r²SCAN+rVV10": 1.55, "HSE06-D3(BJ)": 2.03}, "dipole_e_Å": -0.1, "other_bonds_since_the_reactants": "Ge11–H161 formed"}, {"state": "the surface after the step", "is": "a minimum", "stiff_vibrations_per_cm": [1558], "bonded_neighbours_Å": {"Ge11": "H161 1.82, Ge23 2.47, Ge27 2.47"}, "loewdin_charges_e": {"Ge11": 0.06, "mean of all atoms": 0.04}, "gap_eV": {"r²SCAN+rVV10": 1.56, "HSE06-D3(BJ)": 2.04}, "band_edges_from_the_vacuum_eV": {"r²SCAN+rVV10": {"highest_filled": -5.07, "lowest_empty": -3.51}, "HSE06-D3(BJ)": {"highest_filled": -5.27, "lowest_empty": -3.23}}, "dipole_e_Å": 0.24, "other_bonds_since_the_reactants": "Ge11–H161 formed"}, {"state": "the leaving gas", "is": "a molecule of HCl", "lengths_Å": {"H145–Cl162": 1.28}, "stiff_vibrations_per_cm": [2970], "bonded_neighbours_Å": {"H145": "Cl162 1.28", "Cl162": "H145 1.28"}, "loewdin_charges_e": {"H145": 0.28, "Cl162": -0.19, "mean of all atoms": 0.05}, "homo_lumo_gap_eV": {"r²SCAN+rVV10": 7.77, "HSE06-D3(BJ)": 8.29}}]}, "structures": {"about": "Positions in Å of the reacting groups and the atoms that hold them, with the vacuum along +z. The slab is periodic in its plane, so two bonded atoms may be printed a cell apart. The minima and saddles are r²SCAN+rVV10's.", "the path's start": "Ge11 7.33 7.69 15.15; Ge23 7.74 5.73 13.81; Ge27 7.74 9.64 13.81; H145 5.84 7.69 15.53; H161 10.78 7.69 16.40; Cl162 8.25 7.69 17.13", "the saddle": "Ge11 7.03 7.69 15.11; Ge23 7.74 5.77 13.82; Ge27 7.74 9.60 13.82; H145 6.84 7.68 16.79; H161 10.58 7.69 16.32; Cl162 8.27 7.67 17.50", "the path's end": "Ge11 7.83 7.69 15.46; Ge23 7.76 5.85 13.83; Ge27 7.76 9.53 13.83; H145 8.43 7.63 17.78; H161 9.64 7.69 15.57; Cl162 9.10 7.60 18.90"}, "run_times": ["relaxations with the learned potential PET-MAD and D3(BJ) (162 atoms): 36 s on 8 vCPUs (Intel Xeon).", "search for the step's paths with the learned potential PET-MAD and D3(BJ) (162 atoms): 1,620 s on 16 vCPUs (AMD EPYC).", "r²SCAN+rVV10 relaxation in our DFT code, with the learned potential PET-MAD choosing the steps, 2 runs (160 to 162 atoms): 77 to 86 s each on 16 vCPUs (AMD EPYC).", "r²SCAN+rVV10 single point in our DFT code, with a search for lower electronic states, 6 runs (160 to 162 atoms): 156 to 696 s each on 16 vCPUs (AMD EPYC, Intel Xeon).", "r²SCAN+rVV10 search for saddles and their ends in our DFT code, with the learned potential PET-MAD choosing the steps (162 atoms): 668 s on 16 vCPUs (AMD EPYC).", "r²SCAN+rVV10 relaxation of a molecule in our DFT code, with the learned potential PET-MAD choosing the steps (2 atoms): 18 s on 8 vCPUs (AMD EPYC).", "r²SCAN+rVV10 single point of a molecule in our DFT code, with a search for lower electronic states (2 atoms): 19 s on 8 vCPUs (AMD EPYC).", "rev-vdW-DF2 single point of a molecule in our DFT code, with a search for lower electronic states (2 atoms): 16 s on 8 vCPUs (AMD EPYC).", "RPBE single point of a molecule in our DFT code, with a search for lower electronic states (2 atoms): 10 s on 8 vCPUs (AMD EPYC).", "HSE06-D3(BJ) single point of a molecule in our DFT code, with a search for lower electronic states (2 atoms): 18 s on 8 vCPUs (AMD EPYC).", "ωB97M-V single point of a molecule in our DFT code, with a search for lower electronic states (2 atoms): 39 s on 8 vCPUs (AMD EPYC).", "rev-vdW-DF2 single point in our DFT code, with a search for lower electronic states (162 atoms): 133 s on 16 vCPUs (AMD EPYC).", "RPBE single point in our DFT code, with a search for lower electronic states (162 atoms): 96 s on 16 vCPUs (AMD EPYC).", "HSE06-D3(BJ) single point in our DFT code, with a search for lower electronic states (162 atoms): 29 s on one H200.", "ωB97M-V single point in our DFT code, with a search for lower electronic states (162 atoms): 87 s on one H200.", "rev-vdW-DF2 single points on 3 structures in our DFT code, with a search for lower electronic states (162 atoms): 423 s on 16 vCPUs (Intel Xeon).", "RPBE single points on 3 structures in our DFT code, with a search for lower electronic states (162 atoms): 296 s on 16 vCPUs (AMD EPYC).", "HSE06-D3(BJ) single points on 3 structures in our DFT code, with a search for lower electronic states (162 atoms): 67 s on one H200.", "ωB97M-V single points on 3 structures in our DFT code, with a search for lower electronic states (162 atoms): 253 s on one H200.", "r²SCAN+rVV10 force constants by finite differences in our DFT code, 4 runs (160 to 162 atoms): 486 to 1,203 s each on 16 vCPUs (AMD EPYC, Intel Xeon).", "r²SCAN+rVV10 force constants by finite differences in our DFT code (2 atoms): 30 s on 8 vCPUs (AMD EPYC).", "single points of a molecule or a capped cluster in HSE06-D3(BJ), ωB97M-V, r²SCAN+rVV10, in a triple-zeta basis, in our DFT code, 5 runs (2 to 16 atoms): 5 to 17 s each on 8 vCPUs (AMD EPYC).", "CCSD(T) of a molecule or a capped cluster in a triple-zeta basis, with MP2 in a quadruple-zeta one, in our DFT code, 4 runs (14 to 16 atoms): 66 to 79 s each on 16 vCPUs (AMD EPYC).", "CCSD(T) of a molecule or a capped cluster in a triple-zeta basis, with MP2 in a quadruple-zeta one, in our DFT code (2 atoms): 5 s on 8 vCPUs (AMD EPYC)."]}